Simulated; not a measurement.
{"formula": "Gd6OsO12", "space_group": "R-3", "property": "Mössbauer parameters", "of": {"nucleus": "189Os"}, "method": {"name": "r²SCAN", "program": "dft", "known_error": "These runs use the DFT code's usual PAW data, as the ground state did."}, "notes": ["The parameters are for atoms at rest. Velocities are for the γ ray of 36.2 keV. The coupling is eQVzz, for the ground level's tabulated quadrupole moment Q of +860 mb (Stone, IAEA, INDC(NDS)-0833, 2021).", "The hyperfine field rests on the calculated magnetic order, leaves out its orbital and dipolar parts, which can be as large, and isn't given as a value. It has hardly been tested at this nucleus, and may be several times off.", "The isomer shift is against a source of ¹⁸⁹Ir, from the density at the nucleus by a straight line that is fitted to the measured shifts of 5 sites. So few sites, none of them in an alloy, make the known error itself unsure, and three of them are complex ions, which we calculated in salts of our own choice. We haven't compared this nucleus's calculated couplings with measured ones.", "Spin–orbit coupling is left out, which can move the gradients at and beside Gd and Os. In our tests it moved some heavy elements' by next to nothing, and Bi's in Bi₂Se₃ by over half.", "The gradients are those of the magnetic state, whose order, uneven filling of the orbitals or slight distortion can give a site a gradient or an asymmetry that the structure's symmetry forbids.", "The gradient at Os depends on how its open d shell is filled, which spin–orbit coupling, left out here, can change. In our tests on four salts of Fe with nearly degenerate d orbitals, the splittings were mostly 1.6 to 3 times too large.", "Where the asymmetry is near 1, the signs and Vzz's axis say little.", "The remaining notes are on the crystal's structure and ground state.", "The magnetic orders were compared without spin–orbit coupling, which is strong on Os, and can change which is lowest.", "r²SCAN can choose the wrong magnetic order, or give one to a crystal that really has none."], "caution": "The crystal's structure or ground state is in some doubt; see the notes after the results.", "values": {"sites": {"Os": {"isomer_shift_mm_per_s": -0.9, "quadrupole_coupling_mm_per_s": -11.93, "Vzz_1e21_V_per_m2": -16.8, "asymmetry": 0.9, "Vzz_axis": "at 84° to its shortest bond (to O)", "contact_hyperfine_field_T": null}}}, "structure": {"cell": {"a": 9.894, "c": 9.461}, "sites": [["Gd", "18f", 0.0445, 0.2556, 0.6452], ["Os", "3a", 0, 0, 0], ["O", "18f", 0.0343, 0.2246, 0.4017], ["O", "18f", 0.0405, 0.1826, 0.8906]], "relaxed_in": "r²SCAN", "starting_structure": "a guess, made by putting other elements into another crystal's structure, and relaxing or resizing it with learned potentials"}, "ground_state": {"method": "r²SCAN", "program": "dft", "energy_above_hull_meV_per_atom": 0, "magnetic_order": "ferrimagnetic", "kind_of_order_is_decided_in_this_method": false}, "notes_on_the_results": {"notes": ["At Os the calculation gives a contact hyperfine field of −62.1 T, counted as positive along the crystal's net spin moment.", "By Löwdin's projections in the DFT code, Os's d orbitals hold 5.54 electrons, and dxy + dx²−y² − (dxz + dyz)/2 − dz² is −0.41, with z along the axis of Vzz. These counts move charge from anions to cations, so they compare only between sites with like neighbours, and to about 0.03 electron. A positive imbalance makes Vzz more positive, but uneven p orbitals, which aren't counted, often outweigh it.", "The remaining notes are on the crystal's structure and ground state.", "The magnetic order is undecided, since the lowest states are too close to rank with confidence.", "The gap depends on the order: in r²SCAN and on the same k-points, another state, with opposed spins and no net moment, has a gap that is 0.10 eV wider.", "In its magnetic order, a distortion strains the crystal by up to 0.7% and shifts atoms by up to 0.04 Å, which is averaged out in the structure that is given.", "Without a U, the gap in r²SCAN of a compound with moments on an open d shell can be several times too narrow."]}, "run_times": {"this_property": ["r²SCAN single point with electric field gradients (19 atoms, 432 k-points, spin-polarised): 2.9 min on 16 vCPUs (Intel Xeon).", "r²SCAN single point (19 atoms, 432 k-points, spin-polarised): 8.7 min on 16 vCPUs (Intel Xeon).", "Together these used 3.1 vCPU-hours."]}}